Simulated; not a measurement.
{"formula": "NaHgPbAs", "space_group": "F-43m", "property": "relaxed structure and formation energy", "method": {"name": "r²SCAN+rVV10", "program": "dft"}, "notes": ["A learned potential took the relaxation's first steps, and DFT finished it. No distortion of lower symmetry was looked for, except any that an order of spins or orbitals brings, so the crystal may be unstable against one.", "The values with spin–orbit coupling rest on a further run, with no atom moved. All the others leave it out. In our tests on four compounds of Pb, formation energies lay 0.12 eV per atom below measured enthalpies on average without the coupling, and 0.03 below with it.", "The hull is built from a list of measured and predicted phases of these elements, in the same method. Most of those were relaxed by a learned potential and then loosely by DFT, which in a few left the potential's cell as it was.", "Without spin–orbit coupling, which lowers free atoms of Tl, Pb, Bi and Po, the cohesive energy is too high.", "Our list of phases has no other structure of this formula, so none was compared."], "caution": "Some of these results are doubtful; see the notes after them.", "values": {"formation_energy_eV_per_atom": -0.181, "energy_above_hull_meV_per_atom": 93, "cohesive_energy_eV_per_atom": 2.19, "band_gap_eV": 0.0, "states_at_fermi_level_per_eV_per_atom": 0.018, "unenhanced_sommerfeld_coefficient_mJ_per_K2_per_mol_of_atoms": 0.04, "density_g_per_cm3": 8.44, "volume_Å3_per_atom": 24.88, "magnetic_order": "none", "formation_energy_with_spin_orbit_eV_per_atom": -0.15, "band_gap_with_spin_orbit_eV": 0.0, "states_at_fermi_level_with_spin_orbit_per_eV_per_atom": 0.06, "dimensions_of_bonding": 3, "is_polar": false, "nearest_neighbours_Å": {"Hg–Pb": 3.19, "Na–As": 3.19}, "neighbours": {"Na": "4 As at 3.19 Å, 4 Hg at 3.19 Å and 6 Pb at 3.68 Å [NaAs₄ tetrahedron]", "Hg": "4 Pb at 3.19 Å and 4 Na at 3.19 Å", "Pb": "4 Hg at 3.19 Å, 4 As at 3.19 Å and 6 Na at 3.68 Å [PbAs₄ tetrahedron]", "As": "4 Na at 3.19 Å and 4 Pb at 3.19 Å [AsNa₄Pb₄ cube]"}, "lowest_mixture_of_other_formulas": [{"formula": "NaPbAs", "space_group": "P6_3mc", "share_of_atoms": 0.675, "formation_energy_eV_per_atom": -0.363, "structure_is_from": "Alexandria"}, {"formula": "NaHg15", "space_group": "P-6m2", "share_of_atoms": 0.267, "formation_energy_eV_per_atom": -0.06, "structure_is_from": "Alexandria"}, {"formula": "Pb3As2", "space_group": "R-3m", "share_of_atoms": 0.042, "formation_energy_eV_per_atom": -0.105, "structure_is_from": "Alexandria"}, {"formula": "NaAs", "space_group": "P2_1/c", "share_of_atoms": 0.017, "formation_energy_eV_per_atom": -0.509, "structure_is_from": "the Materials Project"}], "energy_above_that_mixture_meV_per_atom": 93}, "structure": {"cell": {"a": 7.357}, "sites": [["Na", "4a", 0, 0, 0], ["Hg", "4c", 0.25, 0.25, 0.25], ["Pb", "4b", 0.5, 0.5, 0.5], ["As", "4d", 0.75, 0.75, 0.75]], "relaxed_in": "r²SCAN+rVV10", "before_relaxation": {"source": "a calculated one from the Alexandria database", "space_group": "F-43m", "cell": {"a": 7.458}, "sites": [["Na", "4a", 0, 0, 0], ["Hg", "4c", 0.25, 0.25, 0.25], ["Pb", "4b", 0.5, 0.5, 0.5], ["As", "4d", 0.75, 0.75, 0.75]]}}, "notes_on_the_results": {"notes": ["The states at the Fermi level are averaged over about 0.1 eV. The mesh of k-points doesn't resolve so few, so they and the Sommerfeld coefficient are only rough.", "Through its 4 As, Na shares edges with 6 Pb, and corners with 12 Na (Na–As–Na 109°) and 4 Pb. Through its 4 As, Pb shares edges with 6 Na, and corners with 4 Na and 12 Pb (Pb–As–Pb 109°). That count leaves out Hg.", "The formation energy is relative to bcc Na, solid Hg, fcc Pb and grey As.", "No moments survive from a start with parallel spins.", "Any gap is under 0.05 eV, as the valence and conduction bands touch or nearly do.", "With spin–orbit coupling it has no gap, as the valence and conduction bands overlap by at least 0.27 eV. Without it there is none, as they overlap by at least 0.02 eV. The two overlaps come from different k-points, so a change in them needn't all be the coupling's.", "Its bands, in r²SCAN+rVV10, touch or overlap only slightly, and that functional can close a real gap."], "on_the_method": {"known_error": "On compounds with a large volume per atom in our tests, it missed measured formation enthalpies by 0.06 eV per atom and volumes by 1.7% on average. Its competing phases and elements may have used any of our builds. Put on one zero, their energies agreed within 0.13 meV per atom in nine of ten, but about one magnetic run in fifty ended in another state."}}, "run_times": {"relaxation_and_ground_state": ["The learned potential PET-MAD, first guess at the structure, which DFT may not use (4 atoms): 11 s on 4 vCPUs (AMD EPYC).", "r²SCAN+rVV10 single point, 3 runs (4 atoms): from 9 s (5×5×5 k-mesh, spin-polarised) to 9 s (7×7×7 k-mesh) on 4 vCPUs (Intel Xeon), summing to 27 s.", "r²SCAN+rVV10 relaxation (4 atoms, 6×6×6 k-mesh, 4 steps): 9 s on 4 vCPUs (Intel Xeon).", "r²SCAN+rVV10 single point with band energies, 5 runs (4 atoms, 6×6×6 k-mesh): from 6 s (bands at 21 k-points) to 15 s (bands at 259 k-points) on 4 vCPUs (Intel Xeon), summing to 48 s.", "r²SCAN+rVV10 single point with density of states (4 atoms, 11×11×11 k-mesh): 14 s on 4 vCPUs (Intel Xeon).", "r²SCAN+rVV10+SOC single point with density of states (4 atoms, 11×11×11 k-mesh): 12 s on 16 vCPUs (Intel Xeon).", "r²SCAN+rVV10+SOC single point with band energies (4 atoms, 11×11×11 k-mesh, bands at 9 k-points): 7 s on 16 vCPUs (Intel Xeon).", "Together these used 12 vCPU-minutes."]}}